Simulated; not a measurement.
{"formula": "BaCa4Au2", "space_group": "P2_1/m", "property": "electric field gradients and quadrupole couplings", "method": {"name": "r²SCAN", "program": "dft", "known_error": "These runs use's own PAW data, which differ from the ground state's."}, "notes": ["The gradients are for atoms at rest. Vzz is the tensor's principal value of largest size. A coupling is the size of eQVzz/h, for the isotope's tabulated quadrupole moment Q (Stone, IAEA, INDC(NDS)-0833, 2021). A site's number counts its element's sites in the structure's order.", "Spin–orbit coupling is left out, which can move the gradients at and beside Au. In our tests it moved some heavy elements' by next to nothing, and Bi's in Bi₂Se₃ by over half."], "caution": "Some of these results are doubtful; see the notes after them.", "values": {"sites": {"Ba": {"Vzz_1e21_V_per_m2": 4.28, "asymmetry": 0.78, "isotope": "137Ba", "quadrupole_coupling_size_MHz": 24.4, "highest_NQR_line_MHz": 13.4}, "Ca1": {"Vzz_1e21_V_per_m2": 0.8, "asymmetry": 0.85, "isotope": "43Ca", "quadrupole_coupling_size_MHz": 0.788, "highest_NQR_line_MHz": 0.156}, "Ca2": {"Vzz_1e21_V_per_m2": -2.88, "asymmetry": 0.0, "isotope": "43Ca", "quadrupole_coupling_size_MHz": 2.84, "highest_NQR_line_MHz": 0.61}, "Ca3": {"Vzz_1e21_V_per_m2": -1.4, "asymmetry": 0.89, "isotope": "43Ca", "quadrupole_coupling_size_MHz": 1.38, "highest_NQR_line_MHz": 0.271}, "Au1": {"Vzz_1e21_V_per_m2": 18.5, "asymmetry": 0.29, "Vzz_axis": "towards a neighbouring Ba", "isotope": "197Au", "quadrupole_coupling_size_MHz": 244, "highest_NQR_line_MHz": 124}, "Au2": {"Vzz_1e21_V_per_m2": -14.0, "asymmetry": 0.25, "Vzz_axis": "at 79° to its shortest bond (to Ca)", "isotope": "197Au", "quadrupole_coupling_size_MHz": 185, "highest_NQR_line_MHz": 93.4}}}, "structure": {"cell": {"a": 8.221, "b": 6.875, "c": 9.124, "beta": 113.16}, "sites": [["Ba", "2e", 0.0093, 0.25, 0.3406], ["Ca", "2e", 0.3376, 0.25, 0.7744], ["Ca", "2e", 0.6159, 0.25, 0.4863], ["Ca", "4f", 0.2486, 0, 0.0783], ["Au", "2e", 0.5851, 0.25, 0.1283], ["Au", "2e", 0.9799, 0.25, 0.7957]], "relaxed_in": "r²SCAN", "starting_structure": "a calculated one from the Alexandria database"}, "ground_state": {"method": "r²SCAN", "program": "dft", "energy_above_hull_meV_per_atom": 60, "magnetic_order": "none"}, "notes_on_the_results": {"notes": ["By Löwdin's projections in the DFT code, Au1's d orbitals hold 9.69 electrons, and dxy + dx²−y² − (dxz + dyz)/2 − dz² is +0.02, with z along the axis of Vzz; Au2's d orbitals hold 9.69 electrons, and dxy + dx²−y² − (dxz + dyz)/2 − dz² is 0.00, with z along the axis of Vzz. These counts move charge from anions to cations, so they compare only between sites with like neighbours, and to about 0.03 electron. A positive imbalance makes Vzz more positive, but uneven p orbitals, which aren't counted, often outweigh it.", "The gradient at Au1 and Au2 is less sure than the known error says. Those of linear gold(I) were 11 to 38% too small, and those of square-planar gold(III) up to 1.9 mm/s off, most of all where the measured one is near zero.", "At Ba, Ca1, Ca2 and Ca3, a coarser mesh of k-points may change the gradient by up to a quarter, or by 0.04 × 10²¹ V/m² where it is small.", "Where the asymmetry is near 1, Vzz's sign and axis say little."]}, "run_times": {"this_property": ["r²SCAN single point with electric field gradients (14 atoms, 420 k-points): 1.8 min on 16 vCPUs (Intel Xeon).", "r²SCAN single point with electric field gradients on a coarser k-mesh as a check (14 atoms, 192 k-points): 2.7 min on 4 vCPUs (Intel Xeon).", "r²SCAN single point (14 atoms, 192 k-points): 29 s on 16 vCPUs (AMD EPYC).", "Together these used 47 vCPU-minutes."]}}